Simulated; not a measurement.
{"formula": "CaIr4B4", "space_group": "P4_2/n", "property": "relaxed structure and formation energy", "method": {"name": "r²SCAN", "program": "our DFT code", "known_error": "On alloys and other crystals with few anions or none in our tests, it missed measured formation enthalpies by 0.05 eV per atom and volumes by 1.5% on average. Its competing phases and elements may have used any of our builds. Put on one zero, their energies agreed within 0.13 meV per atom in nine of ten, but about one magnetic run in fifty ended in another state."}, "notes": ["A learned potential took the relaxation's first steps, and DFT finished it. No distortion of lower symmetry was looked for, except any that an order of spins or orbitals brings, so the crystal may be unstable against one.", "The values with spin–orbit coupling rest on a further run, with no atom moved. All the others leave it out. In our tests on six compounds, our DFT code and VASP differed by 0.01 eV per atom on average in the coupling's effect on the formation energy.", "The hull is built from a list of measured and predicted phases of these elements, in the same method. Most of those were relaxed by a learned potential and then loosely by DFT, which in a few left the potential's cell as it was.", "In our tests the cohesive energies of 22 transition metals missed by 0.4 eV per atom on average, and a compound carries its elements' errors in proportion.", "The states at the Fermi level are averaged over about 0.1 eV.", "The formation energy is relative to fcc Ca, fcc Ir and α-rhombohedral B.", "Our list of phases has no other structure of this formula, so none was compared."], "values": {"formation_energy_eV_per_atom": -0.552, "energy_above_hull_meV_per_atom": 0, "cohesive_energy_eV_per_atom": 6.7, "band_gap_eV": 0.0, "states_at_fermi_level_per_eV_per_atom": 0.51, "unenhanced_sommerfeld_coefficient_mJ_per_K2_per_mol_of_atoms": 1.19, "density_g_per_cm3": 12.37, "volume_Å3_per_atom": 12.71, "magnetic_order": "none", "formation_energy_with_spin_orbit_eV_per_atom": -0.536, "band_gap_with_spin_orbit_eV": 0.0, "states_at_fermi_level_with_spin_orbit_per_eV_per_atom": 0.48, "dimensions_of_bonding": 3, "is_polar": false, "nearest_neighbours_Å": {"B–B": 1.85, "Ir–B": 2.1, "Ca–B": 2.88}, "neighbours": {"Ca": "12 B (4 at 2.88, 4 at 3.13 and 4 at 3.42 Å) and 8 Ir (4 at 3.17 and 4 at 3.20 Å)", "Ir": "4 B (2 at 2.10 and 2 at 2.15 Å), 6 Ir (1 at 2.79, 4 at 2.85 and 1 at 2.89 Å) and 2 Ca at 3.17 and 3.20 Å [1 more B at 2.88 Å]", "B": "1 B at 1.85 Å, 4 Ir (2 at 2.10 and 2 at 2.15 Å) and 3 Ca (1 at 2.88, 1 at 3.13 and 1 at 3.42 Å)"}, "shortest_distances_of_other_pairs_Å": {"Ca–Ca": 3.97}, "lowest_mixture_of_other_formulas": [{"formula": "CaIr2B2", "space_group": "Fddd", "share_of_atoms": 0.556, "formation_energy_eV_per_atom": -0.779, "structure_is_from": "the Materials Project"}, {"formula": "IrB", "space_group": "Cmcm", "share_of_atoms": 0.444, "formation_energy_eV_per_atom": -0.26, "structure_is_by_analogy": true}], "energy_above_that_mixture_meV_per_atom": -4}, "structure": {"origin_choice": 2, "cell": {"a": 7.592, "c": 3.968}, "sites": [["Ca", "2a", 0.25, 0.25, 0.25], ["Ir", "8g", 0.0957, 0.6381, 0.1412], ["B", "8g", 0.0282, 0.9069, 0.1408]], "relaxed_in": "r²SCAN", "before_relaxation": {"source": "a calculated one from the Alexandria database", "space_group": "P4_2/n", "origin_choice": 2, "cell": {"a": 7.625, "c": 4.013}, "sites": [["Ca", "2a", 0.25, 0.25, 0.25], ["Ir", "8g", 0.0965, 0.6371, 0.1396], ["B", "8g", 0.0304, 0.9079, 0.1395]]}}, "notes_on_the_results": {"notes": ["The relaxed crystal is itself among the listed phases, one from Alexandria.", "No lower state came from starting with parallel or opposed spins."]}, "run_times": {"relaxation_and_ground_state": ["The learned potential PET-MAD, first guess at the structure, which DFT may not use (18 atoms): 15 s on 4 vCPUs (AMD EPYC).", "Our DFT code, r²SCAN single point, 3 runs (18 atoms): from 13 s (160 k-points, light settings) to 18 s (54 k-points, spin-polarised) on 4 vCPUs (AMD EPYC), summing to 48 s.", "Our DFT code, r²SCAN single point, 10 runs: from 9 s to 17 s (both of those: 18 atoms, 160 k-points, spin-polarised, light settings) on 16 vCPUs (AMD EPYC), summing to 2.2 min.", "Our DFT code, r²SCAN relaxation (18 atoms, 160 k-points, 6 steps): 8 s on 16 vCPUs (AMD EPYC).", "Our DFT code, r²SCAN single point with band energies (18 atoms, 192 k-points, bands at 152 k-points): 17 s on 16 vCPUs (AMD EPYC).", "Our DFT code, r²SCAN single point with density of states (18 atoms, 108 k-points, 864-point k-mesh for the density of states): 16 s on 16 vCPUs (AMD EPYC).", "Our DFT code, r²SCAN+SOC single point with density of states (18 atoms, 108 k-points, 864-point k-mesh for the density of states): 46 s on 16 vCPUs (AMD EPYC).", "Together these used 63 vCPU-minutes."]}}